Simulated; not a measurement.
{"material": "Zr2Al", "structure_type": "space group I4/mcm", "space_group": "I4/mcm (140)", "method": "Plane-wave PAW DFT, on a perfect, fully ordered crystal. r²SCAN, PBEsol and RPBE each relaxed it at 0 K within its space group, and searched its primitive cell for a lower electronic or magnetic state. Each keeps its own lattice. The main method is r²SCAN, whose lattice and moments any further method takes, with no such search. Spin–orbit coupling is left out unless it's named. Each film or square line is a flawless single crystal at 295 K, with the bulk's bands, and with walls that are assumed to scatter every electron diffusely. Grain boundaries, liners, surface states and confinement are left out, so the narrowest widths only show that model's limit. It's solved in the relaxation-time approximation, in which each state takes the transport time of the nearest patch of the Fermi surface in the bulk's full Boltzmann solution for scattering by phonons. A mean is over 192 evenly spread orientations, as for long grains in series.", "lab_check": "This model passed its lab check on elemental metals' films. With diffuse faces the main method differed from 16 measured rises in resistivity of thin single-crystal films, of 6 elemental metals and nearly all from one laboratory, by 39% on average (12 too low), where our limit for passing is 50%, and gave about half of the one magnet's. It differed from 12 less certain values by a factor of 1.5 on average. An earlier study of this model missed a stricter limit on more films. Lines are unchecked. No compound has a firm check.", "conventional_cell_by_method": {"r²SCAN": {"a_A": 6.831, "c_A": 5.4089}, "PBEsol": {"a_A": 6.7804, "c_A": 5.3187}, "RPBE": {"a_A": 6.9035, "c_A": 5.4195}}, "primitive_cell_in_r²SCAN": {"vectors_A": [[-3.4155, 3.4155, 2.7044], [3.4155, -3.4155, 2.7044], [3.4155, 3.4155, -2.7044]], "fractional_sites": [["Zr", 0.6515, 0.1515, 0.8031], ["Zr", 0.3485, 0.8485, 0.1969], ["Zr", 0.1515, 0.3485, 0.5], ["Zr", 0.8485, 0.6515, 0.5], ["Al", 0.25, 0.25, 0.0], ["Al", 0.75, 0.75, 0.0]]}, "largest_difference_from_a_fuller_solution_on_the_Cartesian_axes_at_5_to_20_nm_percent": {"r²SCAN": 0.5, "PBEsol": 0.3, "RPBE": 0.5, "r²SCAN with spin–orbit coupling": 0.6}, "widths_nm": [2, 3, 4, 5, 7, 10, 15, 20, 30, 50], "mean_resistivity_uohm_cm": {"r²SCAN": {"bulk": 45.4, "film": [79.7, 68.3, 62.4, 58.9, 54.8, 51.8, 49.5, 48.4, 47.4, 46.6], "line": [114.0, 90.6, 78.9, 71.8, 63.8, 58.0, 53.5, 51.4, 49.3, 47.7]}, "PBEsol": {"bulk": 52.3, "film": [84.9, 74.1, 68.4, 65.0, 61.1, 58.3, 56.2, 55.1, 54.1, 53.4], "line": [117.0, 95.2, 84.0, 77.3, 69.8, 64.2, 60.0, 58.0, 56.0, 54.5]}, "RPBE": {"bulk": 52.2, "film": [85.8, 74.6, 68.8, 65.3, 61.3, 58.4, 56.2, 55.2, 54.1, 53.4], "line": [119.0, 96.3, 84.8, 77.9, 70.1, 64.4, 60.1, 58.1, 56.1, 54.5]}, "r²SCAN with spin–orbit coupling": {"bulk": 45.8, "film": [80.2, 68.7, 62.8, 59.3, 55.2, 52.1, 49.9, 48.8, 47.7, 46.9], "line": [115.0, 91.2, 79.4, 72.3, 64.3, 58.4, 53.9, 51.8, 49.7, 48.1]}}, "least_and_most_of_the_orientations_tried_in_r²SCAN_uohm_cm": {"film": {"5 nm": [37.3, 68.0], "10 nm": [34.4, 59.7], "20 nm": [33.0, 55.8]}, "line": {"5 nm": [43.1, 80.5], "10 nm": [37.1, 65.9], "20 nm": [34.3, 58.9]}}, "by_top_face_in_r²SCAN_uohm_cm": {"(001), with the current along [100]": {"film": {"5 nm": 61.6, "10 nm": 57.1, "20 nm": 54.7}, "line": {"5 nm": 78.7, "10 nm": 64.8, "20 nm": 58.2}}, "(001), with the current at right angles to [100]": {"film": {"5 nm": 61.6, "10 nm": 57.1, "20 nm": 54.7}, "line": {"5 nm": 78.6, "10 nm": 64.8, "20 nm": 58.2}}, "(100), with the current along [001]": {"film": {"5 nm": 37.3, "10 nm": 34.4, "20 nm": 33.0}, "line": {"5 nm": 43.1, "10 nm": 37.1, "20 nm": 34.3}}, "(100), with the current at right angles to [001]": {"film": {"5 nm": 67.5, "10 nm": 59.6, "20 nm": 55.8}, "line": {"5 nm": 78.7, "10 nm": 64.8, "20 nm": 58.2}}, "(110), with the current along [001]": {"film": {"5 nm": 37.8, "10 nm": 34.6, "20 nm": 33.1}, "line": {"5 nm": 43.4, "10 nm": 37.4, "20 nm": 34.5}}, "(110), with the current at right angles to [001]": {"film": {"5 nm": 66.3, "10 nm": 59.0, "20 nm": 55.5}, "line": {"5 nm": 75.8, "10 nm": 63.7, "20 nm": 57.8}}, "(101), with the current along [11-1]": {"film": {"5 nm": 64.4, "10 nm": 55.2, "20 nm": 51.1}, "line": {"5 nm": 77.5, "10 nm": 61.4, "20 nm": 54.0}}, "(101), with the current at right angles to [11-1]": {"film": {"5 nm": 65.4, "10 nm": 56.8, "20 nm": 52.8}, "line": {"5 nm": 78.7, "10 nm": 63.1, "20 nm": 55.9}}, "(111), with the current along [10-1]": {"film": {"5 nm": 60.3, "10 nm": 51.8, "20 nm": 47.9}, "line": {"5 nm": 73.6, "10 nm": 58.1, "20 nm": 50.9}}, "(111), with the current at right angles to [10-1]": {"film": {"5 nm": 63.3, "10 nm": 55.6, "20 nm": 52.0}, "line": {"5 nm": 78.8, "10 nm": 62.9, "20 nm": 55.5}}}, "mean_resistivity_of_a_10_nm_line": {"range_across_methods_as_percent_of_their_mean": 11.0, "over_copper's_in_the_same_functional": {"r²SCAN": 7.14, "PBEsol": 8.0, "RPBE": 7.42, "r²SCAN with spin–orbit coupling": 7.18}}, "mean_resistivity_of_a_5_nm_line": {"range_across_methods_as_percent_of_their_mean": 8.1, "over_copper's_in_the_same_functional": {"r²SCAN": 4.95, "PBEsol": 5.39, "RPBE": 5.05, "r²SCAN with spin–orbit coupling": 4.98}}, "run_times": ["r²SCAN relaxation of the crystal, with a search for lower electronic states, in the DFT code (6 atoms): 357 s on 32 vCPUs (Intel Xeon).", "PBEsol relaxation of the crystal, with a search for lower electronic states, in the DFT code (6 atoms): 128 s on 32 vCPUs (Intel Xeon).", "RPBE relaxation of the crystal, with a search for lower electronic states, in the DFT code (6 atoms): 115 s on 32 vCPUs (Intel Xeon).", "r²SCAN phonons and phonon-limited resistivity, in the DFT code (6 atoms): 89 s on one H100.", "PBEsol phonons and phonon-limited resistivity, in the DFT code (6 atoms): 1,036 s on 32 vCPUs (AMD EPYC 9755).", "RPBE phonons and phonon-limited resistivity, in the DFT code (6 atoms): 102 s on one H100.", "r²SCAN with spin–orbit coupling phonons and phonon-limited resistivity, in the DFT code (6 atoms): 6,857 s on 32 vCPUs (Intel Xeon)."]}